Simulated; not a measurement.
{"formula": "SrZnSn(PO4)2", "space_group": "P-1", "property": "point defect", "of": {"defect": "La on Sr's site"}, "method": {"name": "DD-RSH-CAM supercell at one k-point, with the atoms held where r²SCAN left them after a search in PBEsol, and corrected for its size", "program": "VASP 6.6.1, with our DFT code for the band gap and the permittivities, and pydefect 0.10.1 for the correction", "known_error": "Seventeen donors' levels were 0.19 eV from measured ones on average, but the six deeper than 0.1 eV were 0.4 off and the worst 1.7."}, "notes": ["Charges from +1 to −1 were calculated, in a supercell of 52 atoms whose images lie 9.5 Å apart. There, at one mean-value k-point, away from Γ, VASP relaxed eleven defect structures with PBEsol, and then, with r²SCAN, the best at each charge that the defect held. A relaxation stops, often at its first step in the second functional, once it is predicted to gain under 4 meV more in the first or 8 meV in the second, and that gain is counted. One that runs out of steps may have up to 50 meV left. The size correction (after Kumagai and Oba) uses a static permittivity of 6.6 to 11.1 by axis.", "Only the nearest neighbours are listed, so longer bonds may be left out.", "The remaining notes are on the crystal's structure and ground state.", "The gap in r²SCAN is typically 20 to 30% too narrow, by our tests."], "caution": "Some of these results are doubtful; see the notes after them.", "values": {"host_band_gap_eV": 5.91, "stable_charges": [1, 0, -1], "transition_levels": [{"charges": "+1/0", "above_valence_band_eV": 4.53, "below_conduction_band_eV": 1.38}, {"charges": "0/-1", "above_valence_band_eV": 4.54, "below_conduction_band_eV": 1.38}]}, "structure": {"cell": {"a": 5.343, "b": 8.291, "c": 9.474, "alpha": 109.89, "beta": 106.34, "gamma": 93.36}, "sites": [["Sr", "2i", 0.1144, 0.2622, 0.5089], ["Zn", "2i", 0.399, 0.6959, 0.8895], ["Sn", "2i", 0.0083, 0.8383, 0.1144], ["P", "2i", 0.1807, 0.5184, 0.245], ["P", "2i", 0.4513, 0.9776, 0.7365], ["O", "2i", 0.0516, 0.6052, 0.9014], ["O", "2i", 0.1328, 0.7083, 0.2697], ["O", "2i", 0.1704, 0.4918, 0.3937], ["O", "2i", 0.2441, 0.0419, 0.6331], ["O", "2i", 0.3048, 0.8215, 0.7501], ["O", "2i", 0.3061, 0.0676, 0.3169], ["O", "2i", 0.4473, 0.4982, 0.2125], ["O", "2i", 0.4055, 0.8735, 0.0958]], "relaxed_in": "r²SCAN", "starting_structure": "a calculated one from the Alexandria database"}, "ground_state": {"method": "r²SCAN", "program": "our DFT code", "energy_above_hull_meV_per_atom": 38, "magnetic_order": "none"}, "notes_on_the_results": {"notes": ["VASP then ran DD-RSH-CAM on four of the defect's structures and on the perfect cell, with the atoms held. Those are the states that were stable in r²SCAN or might become so, with any other spin that lay lowest in PBEsol but that neither of the two could hold, and the hybrid hasn't tested any other charge. The valence-band top is the perfect cell's highest level, moved by r²SCAN's step from its k-point to the true top, and the gap of 5.9 eV is DD-RSH-CAM's by our DFT code. These values leave out spin–orbit coupling, which hardly changes the ground state's gap. DD-RSH-CAM's share of exact exchange falls from 100% at short range to 32% at long range, which is the inverse of the crystal's electronic permittivity, and is half way between at 0.4 Å.", "As the Fermi level rises through the gap, the defect's charge goes from +1 to 0, then −1. (+1/0) lies 4.53 eV above the valence-band top and 1.38 eV below the conduction-band bottom. (0/−1) lies 4.54 eV above the valence-band top and 1.38 eV below the conduction-band bottom.", "Counting from the valence-band top, the study from r²SCAN's energies, in HSE06's gap of 4.5 eV, has (+1/0) at 2.81 eV; (0/−1) unsettled at 3.89 eV. That puts (+1/0) 1.71 eV below HSE06's conduction-band bottom. That study's energy at a charge of 0 isn't plain r²SCAN's, whose self-interaction tends to spread a carrier. The trapped electron's energy is taken from its orbital, as calculated in the same structure without that carrier.", "At a charge of +1, it has 8 O at 2.43 to 2.96 Å, where Sr had 8 O at 2.49 to 2.97 Å. At a charge of 0, with one unpaired electron and 70% of the atoms' spin on one Sn and one Zn, it has 8 O at 2.31 to 3.02 Å, where Sr had 8 O at 2.49 to 2.97 Å. At a charge of −1, it has 8 O at 2.29 to 2.90 Å, where Sr had 8 O at 2.49 to 2.97 Å.", "With self-interaction taken out, the study in r²SCAN traps an electron 1.71 eV from the conduction-band bottom, at a charge of 0. Methods can differ by half an eV or more on such a carrier, even on one structure.", "At a charge of −1 at least one starting structure didn't settle, or rearranged the whole cell, and is left out. Where La has a partly filled d or f shell, its levels are less sure, since its structures and spins come from semilocal functionals, and a hybrid too can misplace such a shell.", "The charge 0 is stable by only 0.01 eV, which is within this method's error, so it may not be stable at all. In the study in r²SCAN, the last electron at a charge of −1 is bound hardly more deeply, if at all, than one that traps itself in the perfect crystal, which gains 1.11 eV with its self-interaction avoided. So it may belong or pass to the host, and that charge may not be stable. In our tests on nine oxides of Zn, Cd or main-group metals, DD-RSH-CAM's gap was always wider than the measured one, by 0.7 eV on average. So this gap may be too wide, and levels may lie nearer one edge or both than is given."]}, "run_times": {"this_property": ["Our DFT code, r²SCAN DFPT permittivity and Born charges with their ground state (26 atoms, 36 k-points, further k-points of its own for the field's response): 55 s on 16 vCPUs (Intel Xeon).", "Our DFT code, RPA@r²SCAN dielectric matrix at one q-point with its ground state (26 atoms, 2 k-points, 1,556 empty bands, 150 eV screening cutoff): 90 s on 16 vCPUs (Intel Xeon).", "Our DFT code, DD-RSH-CAM single point (26 atoms, 16 k-points): 3.4 min on 16 vCPUs (Intel Xeon).", "Our DFT code, DD-RSH-CAM's screened stand-in single point with band energies (26 atoms, 16 k-points, bands at 2 k-points): 3.2 min on 16 vCPUs (Intel Xeon).", "Our DFT code, r²SCAN single point (26 atoms, 36 k-points): 8 s on 16 vCPUs (Intel Xeon).", "Our DFT code, HSE06 single point with band energies (26 atoms, 16 k-points, bands at 2 k-points): 76 s on 16 vCPUs (AMD EPYC).", "Our DFT code, r²SCAN single point with band energies (26 atoms, 54 k-points, bands at 4 k-points): 6 s on 16 vCPUs (AMD EPYC).", "Our DFT code, r²SCAN DFPT Γ-point phonons, permittivity and Born charges with their ground state (26 atoms, 36 k-points, further k-points of its own for the field's response): 1.9 min on 16 vCPUs (Intel Xeon).", "pydefect, finite-size charge corrections, 20 runs: 1 to 4 s each on 4 vCPUs, summing to 49 s.", "Its runs, timed or not, include those on the perfect crystal, and the semilocal search for the defect's structures."]}}